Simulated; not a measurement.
{"formula": "Y3Ru2Ga4", "space_group": "C2/m", "property": "Bader charges", "method": {"name": "r²SCAN, with Bader's analysis of the density", "program": "our DFT code", "known_error": "In our tests on over 100 crystals, our DFT code's and VASP's mean charges of an element differed by 0.01 e in the median, and by about 0.3 e at most, in perchlorates, where our DFT code's match a calculation with all the electrons."}, "notes": ["Sites are numbered by element in the order of the structure's list, and are given only where an element's atoms differ by 0.05 e or more.", "A Bader charge is not an oxidation state: in a salt it's usually smaller, and in an alloy it also counts how the atoms share the space.", "Our own script averages the atoms' charges, and gives any maximum of the density on a bond between two like atoms of a non-metal or metalloid to those atoms.", "Electrons between the atoms, as in an electride, count as an atom's unless the density has a maximum there."], "values": {"mean_charges_e": {"Y": 1.66, "Ru": -1.18, "Ga": -0.65}, "charges_of_unlike_sites_e": {"Ga1": -0.37, "Ga2": -0.93}, "mean_basin_volumes_Å3": {"Y": 16.1, "Ru": 23.3, "Ga": 21.3}}, "structure": {"cell": {"a": 10.498, "b": 4.32, "c": 8.334, "beta": 107.5}, "sites": [["Y", "2a", 0, 0, 0], ["Y", "4i", 0.3698, 0, 0.3086], ["Ru", "4i", 0.3165, 0, 0.6456], ["Ga", "4i", 0.0953, 0, 0.4074], ["Ga", "4i", 0.2811, 0, 0.928]], "relaxed_in": "r²SCAN", "starting_structure": "a calculated one from the Alexandria database"}, "ground_state": {"method": "r²SCAN", "program": "our DFT code", "energy_above_hull_meV_per_atom": 21, "magnetic_order": "none"}, "run_times": {"this_property": ["Our DFT code, r²SCAN single point with Bader charges (9 atoms, 480 k-points): 11 s on 16 vCPUs (AMD EPYC)."]}}